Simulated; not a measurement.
{"formula": "Ir5Al", "space_group": "Cmmm", "property": "electric field gradients and quadrupole couplings", "method": {"name": "r²SCAN", "program": "dft", "known_error": "These runs use's own PAW data, which differ from the ground state's."}, "notes": ["The gradients are for atoms at rest. Vzz is the tensor's principal value of largest size. A coupling is the size of eQVzz/h, for the isotope's tabulated quadrupole moment Q (Stone, IAEA, INDC(NDS)-0833, 2021). A site's number counts its element's sites in the structure's order.", "Spin–orbit coupling is left out, which can move the gradients at and beside Ir. In our tests it moved some heavy elements' by next to nothing, and Bi's in Bi₂Se₃ by over half."], "caution": "Some of these results are doubtful; see the notes after them.", "values": {"sites": {"Ir1": {"Vzz_1e21_V_per_m2": -9.69, "asymmetry": 0.08, "Vzz_axis": "along b", "isotope": "191Ir", "quadrupole_coupling_size_MHz": 191, "highest_NQR_line_MHz": 95.7}, "Ir2": {"Vzz_1e21_V_per_m2": -6.62, "asymmetry": 0.08, "Vzz_axis": "along a", "isotope": "191Ir", "quadrupole_coupling_size_MHz": 131, "highest_NQR_line_MHz": 65.4}, "Ir3": {"Vzz_1e21_V_per_m2": -6.65, "asymmetry": 0.42, "Vzz_axis": "along c", "isotope": "191Ir", "quadrupole_coupling_size_MHz": 131, "highest_NQR_line_MHz": 67.5}, "Al": {"Vzz_1e21_V_per_m2": 0.28, "asymmetry": 0.18, "isotope": "27Al", "quadrupole_coupling_size_MHz": 1.01, "highest_NQR_line_MHz": 0.301}}}, "structure": {"cell": {"a": 3.843, "b": 11.608, "c": 3.8}, "sites": [["Ir", "2a", 0, 0, 0], ["Ir", "4i", 0, 0.3343, 0], ["Ir", "4j", 0, 0.1701, 0.5], ["Al", "2c", 0.5, 0, 0.5]], "relaxed_in": "r²SCAN", "starting_structure": "a calculated one from the Alexandria database"}, "ground_state": {"method": "r²SCAN", "program": "dft", "energy_above_hull_meV_per_atom": 84, "magnetic_order": "none"}, "notes_on_the_results": {"notes": ["By Löwdin's projections in the DFT code, Ir1's d orbitals hold 7.94 electrons, and dxy + dx²−y² − (dxz + dyz)/2 − dz² is +0.12, with z along the axis of Vzz; Ir2's d orbitals hold 7.93 electrons, and dxy + dx²−y² − (dxz + dyz)/2 − dz² is +0.04, with z along the axis of Vzz; Ir3's d orbitals hold 7.86 electrons, and dxy + dx²−y² − (dxz + dyz)/2 − dz² is +0.01, with z along the axis of Vzz. These counts move charge from anions to cations, so they compare only between sites with like neighbours, and to about 0.03 electron. A positive imbalance makes Vzz more positive, but uneven p orbitals, which aren't counted, often outweigh it.", "The gradient at Ir1, Ir2 and Ir3 is less sure than the known error says.", "At Al, a coarser mesh of k-points may change the gradient by up to a quarter, or by 0.04 × 10²¹ V/m² where it is small."]}, "run_times": {"this_property": ["r²SCAN single point with electric field gradients (6 atoms, 4,500 k-points): 75 s on 4 vCPUs (Intel Xeon).", "r²SCAN single point with electric field gradients on a coarser k-mesh as a check (6 atoms, 2,112 k-points): 21 s on 4 vCPUs (Intel Xeon).", "r²SCAN single point (6 atoms, 972 k-points): 23 s on 4 vCPUs (Intel Xeon).", "Together these used 7.9 vCPU-minutes."]}}